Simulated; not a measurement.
{"formula": "Ca2Au3Ga5", "space_group": "Ibam", "property": "electric field gradients and quadrupole couplings", "method": {"name": "r²SCAN", "program": "dft", "known_error": "These runs use's own PAW data, which differ from the ground state's."}, "notes": ["The gradients are for atoms at rest. Vzz is the tensor's principal value of largest size. A coupling is the size of eQVzz/h, for the isotope's tabulated quadrupole moment Q (Stone, IAEA, INDC(NDS)-0833, 2021). A site's number counts its element's sites in the structure's order.", "Spin–orbit coupling is left out, which can move the gradients at and beside Au. In our tests it moved some heavy elements' by next to nothing, and Bi's in Bi₂Se₃ by over half."], "caution": "Some of these results are doubtful; see the notes after them.", "structure": {"cell": {"a": 11.044, "b": 11.96, "c": 6.052}, "sites": [["Ca", "8j", 0.2524, 0.1249, 0], ["Au", "4a", 0, 0, 0.25], ["Au", "8j", 0.1353, 0.3737, 0], ["Ga", "4b", 0.5, 0, 0.25], ["Ga", "8g", 0, 0.2462, 0.25], ["Ga", "8j", 0.138, 0.8763, 0]], "relaxed_in": "r²SCAN", "starting_structure": "a calculated one from the Alexandria database"}, "values": {"sites": {"Ca": {"Vzz_1e21_V_per_m2": 1.59, "asymmetry": 0.33, "isotope": "43Ca", "quadrupole_coupling_size_MHz": 1.57, "highest_NQR_line_MHz": 0.332}, "Au1": {"Vzz_1e21_V_per_m2": 2.64, "asymmetry": 0.49, "Vzz_axis": "along b", "isotope": "197Au", "quadrupole_coupling_size_MHz": 35.0, "highest_NQR_line_MHz": 18.2}, "Au2": {"Vzz_1e21_V_per_m2": -7.14, "asymmetry": 0.15, "Vzz_axis": "towards a neighbouring Ga", "isotope": "197Au", "quadrupole_coupling_size_MHz": 94.4, "highest_NQR_line_MHz": 47.4}, "Ga1": {"Vzz_1e21_V_per_m2": -3.06, "asymmetry": 0.18, "isotope": "69Ga", "quadrupole_coupling_size_MHz": 12.7, "highest_NQR_line_MHz": 6.36}, "Ga2": {"Vzz_1e21_V_per_m2": -3.77, "asymmetry": 0.03, "isotope": "69Ga", "quadrupole_coupling_size_MHz": 15.6, "highest_NQR_line_MHz": 7.8}, "Ga3": {"Vzz_1e21_V_per_m2": -2.75, "asymmetry": 0.24, "isotope": "69Ga", "quadrupole_coupling_size_MHz": 11.4, "highest_NQR_line_MHz": 5.74}}}, "ground_state": {"method": "r²SCAN", "program": "dft", "energy_above_hull_meV_per_atom": 0, "magnetic_order": "none"}, "notes_on_the_results": {"notes": ["At Au1, a coarser mesh of k-points changes the gradient by 12%.", "At Au2, a coarser mesh of k-points changes the gradient by 10%.", "By Löwdin's projections in the DFT code, Au1's d orbitals hold 9.59 electrons, and dxy + dx²−y² − (dxz + dyz)/2 − dz² is +0.02, with z along the axis of Vzz; Au2's d orbitals hold 9.56 electrons, and dxy + dx²−y² − (dxz + dyz)/2 − dz² is +0.01, with z along the axis of Vzz. These counts move charge from anions to cations, so they compare only between sites with like neighbours, and to about 0.03 electron. A positive imbalance makes Vzz more positive, but uneven p orbitals, which aren't counted, often outweigh it.", "The gradient at Au1 and Au2 is less sure than the known error says. Those of linear gold(I) were 11 to 38% too small, and those of square-planar gold(III) up to 1.9 mm/s off, most of all where the measured one is near zero.", "At Ca, Ga1, Ga2 and Ga3, a coarser mesh of k-points may change the gradient by up to a quarter, or by 0.04 × 10²¹ V/m² where it is small."]}, "run_times": {"this_property": ["r²SCAN single point with electric field gradients (20 atoms, 540 k-points): 50 s on 16 vCPUs (Intel Xeon).", "r²SCAN single point with electric field gradients on a coarser k-mesh as a check (20 atoms, 256 k-points): 2.0 min on 4 vCPUs (Intel Xeon).", "r²SCAN single point (20 atoms, 256 k-points): 23 s on 16 vCPUs (AMD EPYC).", "Together these used 27 vCPU-minutes."]}}